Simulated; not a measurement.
{"formula": "KLi3B4O8", "space_group": "R-3", "property": "lattice thermal conductivity", "of": {"temperature_K": 300}, "method": {"name": "the phonons' Boltzmann equation with three-phonon, four-phonon and isotope scattering, and wave-like tunnelling between branches, on forces from r²SCAN", "program": "The DFT code, phono3py 4.13 and FourPhonon 1.3, with our own scripts for the force constants", "known_error": "In our test of r²SCAN near 300 K on 44 crystals that are bonded in three dimensions, it lay typically 13% above single crystals' measured values and 50% above polycrystals', and one in ten was off by a factor of 2."}, "notes": ["The conductivity is a mean over directions, for the perfect lattice as it is at 0 K, whether or not that survives to this temperature.", "The force constants were fitted to the forces in 48 randomly displaced supercells, with Born charges found by perturbation theory with r²SCAN.", "The strongest bonds set the cubic forces' share, which says little of a loosely held atom.", "The carriers' medians are weighted by the heat that each mode carries, and that of the free path needn't be the product of the other two. These medians follow whichever modes still carry the heat, so more scattering can raise them.", "Branches are counted from the lowest at each wavevector.", "The phonons' mesh has 225 wavevectors, and a listed mode's share of the heat is that of all its equivalent wavevectors together. The modes nearest Γ also stand for the longer waves that the mesh misses, so their shares, and those of the lowest frequencies, depend on the mesh.", "Tunnelling between branches is in the conductivity, and is left out of the shares of the heat and of the medians.", "An element's sites are numbered in the order in which the structure lists them.", "Wavevectors q are in the reciprocal axes of the conventional cell.", "The remaining notes are on the crystal's structure and ground state.", "The gap in r²SCAN is typically 20 to 30% too narrow, by our tests."], "structure": {"cell": {"a": 9.192, "c": 19.75}, "sites": [["K", "3a", 0, 0, 0], ["K", "6c", 0, 0, 0.3252], ["Li", "3b", 0, 0, 0.5], ["Li", "6c", 0, 0, 0.1685], ["Li", "18f", 0.0205, 0.4072, 0.7176], ["B", "18f", 0.0034, 0.5949, 0.4207], ["B", "18f", 0.0106, 0.5047, 0.1662], ["O", "18f", -0.0004, 0.7833, 0.5346], ["O", "18f", 0.005, 0.5076, 0.3669], ["O", "18f", 0.0518, 0.8158, 0.1138], ["O", "18f", 0.047, 0.2285, 0.2156]], "relaxed_in": "r²SCAN", "starting_structure": "a measured one from the Crystallography Open Database"}, "values": {"conductivity_W_per_m_K": 2.2, "conductivity_by_axis_W_per_m_K": {"a": 2.2, "b": 2.2, "c": 2.1}, "isotopically_pure_conductivity_W_per_m_K": 2.2, "conductivity_in_100_nm_grains_W_per_m_K": 1.7, "conductivity_by_axis_within_one_100_nm_grain_W_per_m_K": {"a": 1.8, "b": 1.8, "c": 1.5}, "frequency_below_which_heat_is_carried_in_100_nm_grains_cm-1": {"50%": 60, "90%": 149}, "percent_of_heat_by_the_lowest_three_branches_in_100_nm_grains": 75, "lattice_thermal_diffusivity_mm2_per_s": 0.91, "isochoric_heat_capacity_MJ_per_m3_K": 2.4, "heat_carriers": {"median_free_path_nm": 32, "median_speed_km_per_s": 3.6, "median_lifetime_ps": 6.6, "percent_of_heat_capacity_that_carries_half_the_heat": 0.31}, "frequency_below_which_heat_is_carried_cm-1": {"50%": 57, "90%": 122}, "percent_of_heat_by_frequency_cm-1": {"0 to 40": 36, "40 to 60": 24, "60 to 80": 21, "80 to 100": 5, "100 to 120": 4, "120 to 140": 3, "140 to 160": 2, "160 to 180": 1, "180 to 200": 0, "over 200": 5}, "percent_of_heat_by_branch": {"1": 29, "2": 31, "3": 23, "4": 2, "5": 2, "6": 1, "7 to 144": 13}, "modes_that_carry_the_most_heat": [{"branch": 3, "at": "q = (1/5, 0, 0)", "equivalent_wavevectors": 6, "frequency_cm-1": 58, "speed_km_per_s": 6.4, "lifetime_ps": 6.8, "percent_of_heat": 7.5}, {"branch": 2, "at": "q = (1/5, 0, 0)", "equivalent_wavevectors": 6, "frequency_cm-1": 34, "speed_km_per_s": 4.1, "lifetime_ps": 15, "percent_of_heat": 6.9}, {"branch": 1, "at": "q = (1/5, 0, 0)", "equivalent_wavevectors": 6, "frequency_cm-1": 31, "speed_km_per_s": 3.5, "lifetime_ps": 17, "percent_of_heat": 5.8}, {"branch": 3, "at": "q = (0, 0, 1/3)", "equivalent_wavevectors": 2, "frequency_cm-1": 37, "speed_km_per_s": 6.2, "lifetime_ps": 26, "percent_of_heat": 5.7}, {"branch": 3, "at": "q = (1/5, 0, 1/3)", "equivalent_wavevectors": 6, "frequency_cm-1": 66, "speed_km_per_s": 5.7, "lifetime_ps": 5.7, "percent_of_heat": 4.0}, {"branch": 1, "at": "q = (1/5, 0, 1/3)", "equivalent_wavevectors": 6, "frequency_cm-1": 39, "speed_km_per_s": 3.7, "lifetime_ps": 13, "percent_of_heat": 3.9}, {"branch": 1, "at": "q = (0, 0, 1/3)", "equivalent_wavevectors": 2, "frequency_cm-1": 22, "speed_km_per_s": 3.8, "lifetime_ps": 46, "percent_of_heat": 3.9}, {"branch": 2, "at": "q = (0, 0, 1/3)", "equivalent_wavevectors": 2, "frequency_cm-1": 22, "speed_km_per_s": 3.8, "lifetime_ps": 46, "percent_of_heat": 3.9}], "heat_capacity_weighted_anharmonic_linewidth_percent_of_frequency": 3.1, "cubic_forces_at_classical_thermal_displacements_percent_of_harmonic": 13, "four_phonon_percent_of_heat_carrying_phonons_scattering": 14, "tunnelling_percent_of_conductivity": 22}, "ground_state": {"method": "r²SCAN", "program": "dft", "energy_above_hull_meV_per_atom": 0, "magnetic_order": "none"}, "notes_on_the_results": {"notes": ["The conductivity would be 16% higher without four-phonon scattering, and unchanged in the relaxation-time approximation.", "Our own correction for the longest sound waves, which phono3py's mesh samples poorly, gives 16% of the conductivity.", "The grains' walls are taken to scatter every phonon. The conductivity in grains includes 0.49 W/(m K) of tunnelling, which was calculated again with the walls' scattering added to the modes' widths. The values by axis within one grain include tunnelling.", "Tunnelling isn't calculated again for the mean values without four-phonon scattering and with one isotope of each element, but is held at 0.49 W/(m K).", "By the fitted force constants, the lowest optical mode at Γ is 85 cm⁻¹, moving the atoms mostly along c, with 86% of its kinetic energy on K (86% on K2); and the lowest mode of the waves that double the cell, at q = (1/2, 0, 1/2), is 66 cm⁻¹, with 44% of its kinetic energy on O (14% on O4 and 12% on O2), 39% on K (26% on K2 and 13% on K1) and 11% on B. A mode can be low because its atoms are heavy, so these shares needn't show which atom is held most loosely.", "A separate calculation of its harmonic spectrum, by frozen waves, found no imaginary mode at its own wavevectors."]}, "run_times": {"this_property": ["Drawing of randomly displaced supercells: 9 s on 4 vCPUs (AMD EPYC).", "r²SCAN single point, 52 runs: from 6 s (144 atoms, 2 k-points) to 65 s (240 atoms, 4 k-points) on 16 vCPUs, summing to 17 min.", "r²SCAN DFPT permittivity and Born charges with their ground state (48 atoms, 3×3×3 k-mesh, further k-points of its own for the field's response): 23 s on 16 vCPUs (AMD EPYC).", "phono3py and FourPhonon, phonon Boltzmann transport with three-phonon scattering and randomly sampled four-phonon processes, after a fit of force constants to given forces (48 atoms, 225 three-phonon q-points): 21 min on 16 vCPUs (AMD EPYC).", "Together these used 10 vCPU-hours."]}}